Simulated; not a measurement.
{"formula": "GaAl3", "space_group": "Pmmm", "property": "optical response and colour of a metal", "method": {"name": "r²SCAN", "program": "dft", "known_error": "In our tests on 21 metals, its reflectance near 633 nm missed the measured one by 4 percentage points in the median, but by 19 to 28 in copper, TiN and AuAl₂, and in an earlier test by 38 in VN."}, "notes": ["The spectrum is that of independent particles, without local fields or spin–orbit coupling. The free electrons' damping isn't calculated, but taken as 0.1 eV. The transitions between bands are smeared by 0.1 eV, and their lifetimes, which would smooth peaks and dips, are left out.", "A reflectance is a flat surface's at normal incidence, and the colour is that of its mirror reflection in daylight. They and ε are means over polarisations. The film is free-standing and has that mean ε, and the sunlight is AM1.5G. The sphere is far smaller than the wavelength, and a value for a range is a mean over photon energy.", "The lowest plasmon is taken as the first energy at which ε₁ rises through zero with an ε₂ under 2, or under 5 if that zero is sharp. The strongest peak of energy loss can lie far higher. Over 8 eV ε₁ often grazes zero, so the plasmon can be many eV wide, and another zero could have counted. Its energy hasn't been tested against measurement."], "structure": {"cell": {"a": 2.853, "b": 4.014, "c": 5.648}, "sites": [["Ga", "1a", 0, 0, 0], ["Al", "1c", 0, 0, 0.5], ["Al", "2t", 0.5, 0.5, 0.2524]], "relaxed_in": "r²SCAN", "starting_structure": "a calculated one from the Alexandria database"}, "values": {"unscreened_plasma_energy_of_free_electrons_eV": 12.12, "least_unscreened_plasma_energy_over_polarisations_eV": 11.73, "polarisation_of_plasmon_and_onset": "none, as they are those of the mean ε", "lowest_plasmon_eV": 15.21, "interband_onset_eV": null, "reflectance_percent": {"450 nm": 92, "550 nm": 91, "633 nm": 91, "650 nm": 90}, "permittivity_at_633_nm": {"ε1": -61, "ε2": 27}, "interband_ε2": {"0.5 eV": 152, "0.75 eV": 75, "1 eV": 32, "1.25 eV": 25, "1.5 eV": 45, "2 eV": 23, "3 eV": 6.1, "5 eV": 1.2}, "plasmonic_quality_−ε1/ε2_at_633_nm": 2.3, "colour_CIELAB": {"L*": 96, "a*": 0, "b*": 0, "C*": 0}, "sunlight_absorbed_by_an_opaque_piece_percent": 9, "daylight_through_a_10_nm_film_percent": 7, "width_of_hyperbolic_range_eV": 0.0, "absorption_of_a_small_sphere_in_water_um2_per_um3": {"400 to 700 nm": 2.2, "700 to 1350 nm": 0.84}, "mean_interband_ε2_from_800_to_2500_nm": 56}, "ground_state": {"method": "r²SCAN", "program": "dft", "energy_above_hull_meV_per_atom": 53, "magnetic_order": "none"}, "notes_on_the_results": {"notes": ["The free electrons' plasma energy is 12.12 eV (11.7 along a, 12.4 along b and 12.2 along c). With the transitions between bands, the lowest plasmon lies at 15.21 eV, where the mean ε₁ rises through zero and ε₂, with the free electrons' part, is 0.04.", "Up to 8 eV, the mean ε₂ of the transitions between bands has a local peak of 52 at 1.6 eV. It is already over 1 at 0.3 eV, the lowest energy that is looked at, so no onset is given. A clear window, in which it stays under 1 just above the plasmon, is looked for only where the plasmon lies under 5 eV.", "The absorption of a small sphere of it in water has no strong, clear peak between 0.5 and 5 eV, but rises to 18 μm² per μm³ by 5 eV. The sphere's plasmon needs ε₁ near −3.5 and a small ε₂."]}, "run_times": {"this_property": ["r²SCAN single point with independent-particle optics (4 atoms, 880 k-points, 440-point k-mesh for the optics, 34 bands, k·p interpolation between the k-points): 93 s on 4 vCPUs (AMD EPYC)."]}}